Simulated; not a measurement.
{"formula": "CaLaPd5Ge2", "space_group": "P4/mmm", "property": "electric field gradients and quadrupole couplings", "method": {"name": "r²SCAN", "program": "our DFT code", "known_error": "In our tests on 74 crystals, 83 quadrupole couplings of various elements lay typically 10% from the measured ones, and within 25% four times in five, though small ones can be far off."}, "notes": ["The gradients are for atoms at rest. Vzz is the tensor's principal value of largest size. A coupling is the size of eQVzz/h, for the isotope's tabulated quadrupole moment Q (Stone, IAEA, INDC(NDS)-0833, 2021). A site's number counts its element's sites in the structure's order."], "caution": "Some of these results are doubtful; see the notes after them.", "structure": {"cell": {"a": 4.291, "c": 9.135}, "sites": [["Ca", "1a", 0, 0, 0], ["La", "1b", 0, 0, 0.5], ["Pd", "1d", 0.5, 0.5, 0.5], ["Pd", "4i", 0, 0.5, 0.2707], ["Ge", "2h", 0.5, 0.5, 0.137]], "relaxed_in": "r²SCAN", "starting_structure": "a calculated one from the Alexandria database"}, "values": {"sites": {"Ca": {"Vzz_1e21_V_per_m2": -1.5, "asymmetry": 0.0, "isotope": "43Ca", "quadrupole_coupling_size_MHz": 1.48, "highest_NQR_line_MHz": 0.317}, "La": {"Vzz_1e21_V_per_m2": -0.35, "asymmetry": 0.0, "Vzz_axis": "along c", "isotope": "139La", "quadrupole_coupling_size_MHz": 1.74, "highest_NQR_line_MHz": 0.373}, "Pd1": {"Vzz_1e21_V_per_m2": -9.04, "asymmetry": 0.0, "isotope": "105Pd", "quadrupole_coupling_size_MHz": 144, "highest_NQR_line_MHz": 43.3}, "Pd2": {"Vzz_1e21_V_per_m2": -3.81, "asymmetry": 0.68, "isotope": "105Pd", "quadrupole_coupling_size_MHz": 60.9, "highest_NQR_line_MHz": 17.0}, "Ge": {"Vzz_1e21_V_per_m2": 5.34, "asymmetry": 0.0, "isotope": "73Ge", "quadrupole_coupling_size_MHz": 25.3, "highest_NQR_line_MHz": 4.22}}}, "ground_state": {"method": "r²SCAN", "program": "our DFT code", "energy_above_hull_meV_per_atom": 40, "magnetic_order": "none"}, "notes_on_the_results": {"notes": ["At La, a coarser mesh of k-points changes the gradient by 12%.", "The gradient at Pd1 and Pd2 is what is left of large parts that cancel. In our repeats of gradients over 0.3 × 10²¹ V/m² that passed our other checks, our DFT code's and VASP's sizes differed by over a quarter at 3 of 36 sites of Pd and 12 of 55 of Pt.", "At Ca, Pd1, Pd2 and Ge, a coarser mesh of k-points may change the gradient by up to a quarter, or by 0.04 × 10²¹ V/m² where it is small."]}, "run_times": {"this_property": ["Our DFT code, r²SCAN single point with electric field gradients (9 atoms, 2,352 k-points): 19 s on 16 vCPUs (AMD EPYC).", "Our DFT code, r²SCAN single point with electric field gradients (9 atoms, 1,152 k-points): 18 s on 4 vCPUs (AMD EPYC).", "Together these used 6.3 vCPU-minutes."]}}